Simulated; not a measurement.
{"formula": "RbLiNpO3", "space_group": "Cmcm", "property": "orbital make-up of the electronic states", "method": {"name": "r²SCAN+U (U = 1 eV on Np), with Löwdin's projections of the states", "program": "dft", "known_error": "We haven't tested it with a U on an f shell, and without a U another choice of orbitals often changes a share by 10 to 60% of itself, and typically moves a centre by 0.1 eV, or by 0.3 for an early metal's d and 0.7 for a metal's p."}, "notes": ["The DFT code projects the states on free atoms' orbitals, made orthogonal by Löwdin's method, and our own script averages over energy, so counts and shares are approximate.", "A shell's centre is the mean energy of the middle 80% of its filled states, over all its element's atoms, and its marks are the means around their 10% and 90% points. Its count includes its share of the bonds, so a formally empty shell has one too.", "What a shell has below the lowest energy that is counted, as in the 2s bands of N, O and F, is left out, so its count can be short.", "Energies are from the valence-band top, and states are counted down to −12 eV, or −17 for Rb 4p. A shell may have gaps between its marks, so its centre is a mean and needn't be a level. Weight in a distant band can pull a mark far out, and the centre too.", "The U lowers the filled states of the shell that it acts on and raises the empty ones, so these figures depend on its size.", "In reality the 5f states of Np are much changed by spin–orbit coupling and by correlation, which are left out, so their figures are only a rough guide.", "The shares of the highest filled and the lowest empty state are means over any states that are degenerate with them. Those within 0.3 eV can differ, since a flatter band nearby can outweigh that state.", "The rest of the states lies in shells that aren't named, such as most elements' outer s, or in no orbital, as between the atoms. Most metals' empty p shells aren't projected on, so their neighbours' counts and shares take in part of that weight.", "The d shell of Np is wide enough to take in part of the neighbours' states, so its weight in the filled states can be too high.", "These states are calculated without spin–orbit coupling, which would split Rb 4p.", "The remaining notes are on the crystal's structure and ground state.", "The ground state's moments on neptunium are the spins alone, without the orbital moments that spin–orbit coupling brings. The real moments on neptunium, and their order, may be quite different, or they may vanish.", "r²SCAN+U can choose the wrong magnetic order, or give one to a crystal that really has none."], "caution": "The crystal's structure or ground state is in some doubt; see the notes after the results.", "structure": {"cell": {"a": 3.548, "b": 12.343, "c": 8.965}, "sites": [["Rb", "4c", 0, 0.2671, 0.25], ["Li", "4c", 0, 0.5456, 0.25], ["Np", "4a", 0, 0, 0], ["O", "4c", 0, 0.9658, 0.25], ["O", "8f", 0, 0.3938, 0.5552]], "relaxed_in": "r²SCAN+U (U = 1 eV on Np)", "starting_structure": "a calculated one from the Alexandria database"}, "values": {"filled_shells": {"Rb 4p": {"electrons_per_atom": 5.9, "centre_eV": -11.31, "lower_mark_eV": -11.7, "upper_mark_eV": -11.1}, "Np 6d": {"electrons_per_atom": 1.5, "centre_eV": -3.96, "lower_mark_eV": -4.7, "upper_mark_eV": -2.8}, "Np 5f": {"electrons_per_atom": 3.8, "centre_eV": -1.15, "lower_mark_eV": -3.3, "upper_mark_eV": -0.2}, "O 2p": {"electrons_per_atom": 4.9, "centre_eV": -3.2, "lower_mark_eV": -4.3, "upper_mark_eV": -2.2}}, "shares_within_0.3_eV_of_the_valence_band_top_percent": {"Np 5f": 74, "O 2p": 23, "Np 6d": 1, "the rest": 2}, "shares_within_0.3_eV_of_the_conduction_band_bottom_percent": {"Np 5f": 90, "O 2p": 4, "Np 6d": 4, "the rest": 3}, "shares_of_the_highest_filled_state_percent": {"Np 5f": 71, "O 2p": 27, "the rest": 2}, "shares_of_the_lowest_empty_state_percent": {"Np 5f": 94, "O 2p": 3, "the rest": 3}}, "ground_state": {"method": "r²SCAN+U", "program": "dft", "energy_above_hull_meV_per_atom": 0, "magnetic_order": "antiferromagnetic"}, "notes_on_the_results": {"notes": ["The highest energy at which Rb 4p holds most of the states is −10.89 eV, and the next band begins 5.95 eV above that.", "The remaining notes are on the crystal's structure and ground state.", "The electrons with a U may settle in several states, and this is the lowest that a search found in this cell."]}, "run_times": {"this_property": ["r²SCAN+U single point with density of states (12 atoms, 192 k-points, 1,792-point k-mesh for the density of states, spin-polarised): 2.8 min on 16 vCPUs (Intel Xeon)."]}}